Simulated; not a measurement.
{"formula": "FeRuSb4", "space_group": "P2/m", "property": "magnetic ordering temperature, exchange couplings and magnons", "method": {"name": "r²SCAN linear response, with a classical Monte Carlo", "program": "The DFT code and UppASD 6.0.2"}, "notes": ["The spins are turned slightly, with all the electrons free to relax, and the energy is mapped on E = −Σ J e·e over pairs of unit vectors, so a positive J favours parallel spins.", "The Curie–Weiss temperature is much rougher than an ordering temperature, and can have the wrong sign where couplings compete.", "A coupling's neighbours are the number of such pairs that an atom of its first site has, on average.", "The values leave out spin–orbit coupling.", "The remaining notes are on the crystal's structure and ground state.", "r²SCAN puts the magnetic metals Cr, Fe and Co too low in energy beside many of their compounds, so one that has been made can seem unstable, most of all where that element is among its competing phases.", "r²SCAN can give a metal moments that are too large, or that the real one lacks, and can choose the wrong order."], "caution": "Some of these results are doubtful; see the notes after them.", "structure": {"cell": {"a": 5.898, "b": 3.237, "c": 6.633, "beta": 89.82}, "sites": [["Fe", "1a", 0, 0, 0], ["Ru", "1h", 0.5, 0.5, 0.5], ["Sb", "2m", 0.1817, 0, 0.6458], ["Sb", "2n", 0.3089, 0.5, 0.1392]], "relaxed_in": "r²SCAN", "starting_structure": "a calculated one from the Open Quantum Materials Database"}, "values": {"neel_temperature_K": 299, "mean_field_temperature_K": 486, "curie_weiss_temperature_K": -548, "model_keeps_the_order": true, "magnon_bandwidth_meV": 254, "fastest_magnon_speed_km_per_s": 140, "mean_spins_with_what_they_induce_μB": {"Fe": 1.08}, "chief_couplings": [{"pair": "Fe–Fe", "distance_Å": 3.24, "neighbours": 2, "spins": "opposed", "J_meV": -45.2}, {"pair": "Fe–Fe", "distance_Å": 5.9, "neighbours": 2, "spins": "parallel", "J_meV": 1.7}, {"pair": "Fe–Fe", "distance_Å": 6.47, "neighbours": 2, "spins": "parallel", "J_meV": -3.1}, {"pair": "Fe–Fe", "distance_Å": 6.63, "neighbours": 2, "spins": "opposed", "J_meV": -14.7}, {"pair": "Fe–Fe", "distance_Å": 6.73, "neighbours": 4, "spins": "opposed", "J_meV": -3.2}, {"pair": "Fe–Fe", "distance_Å": 7.38, "neighbours": 4, "spins": "parallel", "J_meV": -1.9}, {"pair": "Fe–Fe", "distance_Å": 9.71, "neighbours": 2, "spins": "opposed", "J_meV": 3.5}]}, "ground_state": {"method": "r²SCAN", "program": "dft", "energy_above_hull_meV_per_atom": 44, "magnetic_order": "antiferromagnetic"}, "notes_on_the_results": {"notes": ["With all its spins parallel, the crystal lies 41 meV per spin above this order in r²SCAN, which is far less than in the model. So its spins don't follow the model, and none of these values can be relied on.", "In this calculation it is a metal.", "All of one atom's couplings add up to: Fe +126 meV. In such a sum each counts as positive where it favours this order. The model fades them out between 12 and 24 Å, and each sum is of the faded ones, though the chief couplings are given whole. In the model, parallel spins lie 134 meV per spin above this order, with the structure held.", "In the model this order is stable against every small turn, so no spiral, canting or other order lies lower. But the DFT code, with all the couplings that its k-mesh gives and none faded out, warned that the order is unstable. So it is doubtful that the order holds, though the model keeps it.", "Moments this small change their size as they turn, which the model leaves out, so the temperatures may be wrong by a factor of two or more.", "The magnons are from linear spin-wave theory without anisotropy. The long waves' speed in the slowest direction couldn't be settled. The higher magnons would be broadened by the electrons' spin flips. The model holds these small moments at a fixed size, so its magnons may be far off.", "The response is on a k-mesh of 384 points, with a smearing of 0.1 eV.", "A metal's distant couplings converge slowly. In our test on 142 metals of up to 16 atoms, by the force theorem, a k-mesh 1.5 times as fine, with the couplings faded out by 36 Å, changed the mean-field temperature by a median 1%. It changed those stiffnesses and magnon speeds that we would give as values by a median 3%, and one in ten by over 14%, and it reversed the order's stability against small turns in 9 of the metals."]}, "run_times": {"this_property": ["r²SCAN single point (12 atoms, 72 k-points, spin-polarised, light settings): 16 s on 4 vCPUs (AMD EPYC).", "r²SCAN single point with exchange couplings (12 atoms, 384 k-points, spin-polarised): 10 min on 16 vCPUs (Intel Xeon).", "UppASD, classical Heisenberg Monte Carlo temperature scan with the model's ground state and spin waves (2 spins and 456 couplings per cell, supercells of some thousands of spins): 4.6 min on 2 vCPUs (AMD EPYC).", "Together these used 2.9 vCPU-hours."]}}